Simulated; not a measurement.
{"formula": "Ca3CuAg", "space_group": "P2_1/m", "property": "optical response and colour of a metal", "method": {"name": "r²SCAN", "program": "dft", "known_error": "In our tests on 21 metals, its reflectance near 633 nm missed the measured one by 4 percentage points in the median, but by 19 to 28 in copper, TiN and AuAl₂, and in an earlier test by 38 in VN."}, "notes": ["The spectrum is that of independent particles, without local fields or spin–orbit coupling. The free electrons' damping isn't calculated, but taken as 0.1 eV. The transitions between bands are smeared by 0.1 eV, and their lifetimes, which would smooth peaks and dips, are left out.", "A reflectance is a flat surface's at normal incidence, and the colour is that of its mirror reflection in daylight. They and ε are means over polarisations. The film is free-standing and has that mean ε, and the sunlight is AM1.5G. The sphere is far smaller than the wavelength, and a value for a range is a mean over photon energy.", "r²SCAN puts the filled d bands of Cu and Ag too high, so any transitions from them begin too low, in a true metal by some tenths of an eV.", "The lowest plasmon is taken as the first energy at which ε₁ rises through zero with an ε₂ under 2, or under 5 if that zero is sharp. The strongest peak of energy loss can lie far higher. Over 8 eV ε₁ often grazes zero, so the plasmon can be many eV wide, and another zero could have counted. Its energy hasn't been tested against measurement."], "structure": {"cell": {"a": 8.096, "b": 4.24, "c": 8.604, "beta": 109.14}, "sites": [["Ca", "2e", 0.0808, 0.25, 0.2332], ["Ca", "2e", 0.3092, 0.25, 0.9256], ["Ca", "2e", 0.6503, 0.25, 0.412], ["Cu", "2e", 0.0494, 0.25, 0.5693], ["Ag", "2e", 0.6415, 0.25, 0.7989]], "relaxed_in": "r²SCAN", "starting_structure": "a calculated one from the Alexandria database"}, "values": {"unscreened_plasma_energy_of_free_electrons_eV": 3.53, "least_unscreened_plasma_energy_over_polarisations_eV": 3.2, "polarisation_of_plasmon_and_onset": "in the direction in which the crystal conducts best", "lowest_plasmon_eV": 9.1, "interband_onset_eV": null, "reflectance_percent": {"450 nm": 60, "550 nm": 72, "633 nm": 75, "650 nm": 75}, "permittivity_at_633_nm": {"ε1": -11, "ε2": 7.2}, "interband_ε2": {"0.5 eV": 68, "0.75 eV": 45, "1 eV": 37, "1.25 eV": 23, "1.5 eV": 15, "2 eV": 6.6, "3 eV": 3.1, "5 eV": 2.7}, "plasmonic_quality_−ε1/ε2_at_633_nm": 1.6, "colour_CIELAB": {"L*": 88, "a*": -1, "b*": 10, "C*": 10}, "sunlight_absorbed_by_an_opaque_piece_percent": 28, "daylight_through_a_10_nm_film_percent": 51, "width_of_hyperbolic_range_eV": 0.0, "absorption_of_a_small_sphere_in_water_um2_per_um3": {"400 to 700 nm": 51, "700 to 1350 nm": 4.5}, "mean_interband_ε2_from_800_to_2500_nm": 35}, "ground_state": {"method": "r²SCAN", "program": "dft", "energy_above_hull_meV_per_atom": 13, "magnetic_order": "none"}, "notes_on_the_results": {"notes": ["The free electrons' plasma energy is 3.53 eV (4.0 along b, 3.4 at 35° from c and 3.2 at 15° from a). The plasmon is given for light polarised in the direction in which the crystal conducts best. That polarisation's ε₁ first rises through zero at 4.52 eV, but with an ε₂ of 2.5 that is too damped to count as a plasmon. With such a loss a zero counts only if its width is under a fifth of its energy, and this one's width is more than that energy. The lowest zero that is sharp, or has little loss, is the plasmon at 9.10 eV.", "Up to 8 eV, the mean ε₂ of the transitions between bands has a local peak of 3.1 at 5.9 eV. For light polarised in the direction in which the crystal conducts best, the ε₂ of the transitions between bands is already over 1 at 0.3 eV, the lowest energy that is looked at, so no onset is given. A clear window, in which it stays under 1 just above the plasmon, is looked for only where the plasmon lies under 5 eV.", "At 633 nm, depending on the polarisation, the reflectance runs from 72 to 79%, a contrast of 7 points.", "Between 0.5 and 5 eV, a small sphere of it in water absorbs with its most prominent peak at 3.08 eV, where its cross-section for each volume is 105 μm² per μm³ and ε is −3.1 + 2.7i for the polarisation that absorbs most. The sphere's plasmon needs ε₁ near −3.5 and a small ε₂.", "From 4.43 eV to 5.88 eV, ε₁ is negative for one polarisation and positive for another. But to count as hyperbolic it has to be larger in size than ε₂ in both, and no such range is 0.05 eV wide. Within that stretch it comes nearest at 5.60 eV, where ε is −0.28 + 2.7i at 9° from c and 0.36 + 2.7i along b."]}, "run_times": {"this_property": ["r²SCAN single point with independent-particle optics (10 atoms, 240 k-points, 107 empty bands, k·p interpolation between the k-points): 16 min on 16 vCPUs (AMD EPYC)."]}}